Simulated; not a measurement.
{"formula": "Sc2MgCu", "space_group": "P4/mmm", "property": "orbital make-up of the electronic states", "method": {"name": "r²SCAN, with Löwdin's projections of the states", "program": "our DFT code", "known_error": "In our tests on 61 crystals, our DFT code and VASP agreed within 0.05 eV on a centre and 1 point on a share nine times in ten, but another choice of orbitals often changes a share by 10 to 60% of itself, and typically moves a centre by 0.1 eV, or by 0.3 for an early metal's d and 0.7 for a metal's p."}, "notes": ["Our DFT code projects the states on free atoms' orbitals, made orthogonal by Löwdin's method, and our own script averages over energy, so counts and shares are approximate.", "A shell's centre is the mean energy of the middle 80% of its filled states, over all its element's atoms, and its marks are the means around their 10% and 90% points. Its count includes its share of the bonds, so a formally empty shell has one too.", "Energies are from the Fermi level, and states are counted down to −12 eV, or −17 for Sc 3d. A shell may have gaps between its marks, so its centre is a mean and needn't be a level. Weight in a distant band can pull a mark far out, and the centre too.", "Densities of states are of both spins, and are converged to about 5%, except beside narrow peaks and in dips. Those at the Fermi level are averaged over about 0.1 eV, so beside a steep edge they take in its tail.", "The rest of the states lies in shells that aren't named, such as most elements' outer s, or in no orbital, as between the atoms. Most metals' empty p shells aren't projected on, so their neighbours' counts and shares take in part of that weight.", "The d shell of Sc is wide enough to take in part of the neighbours' states, so its weight in the filled states and at the Fermi level can be too high."], "structure": {"cell": {"a": 3.253, "c": 7.69}, "sites": [["Sc", "2g", 0, 0, 0.2964], ["Mg", "1c", 0.5, 0.5, 0], ["Cu", "1d", 0.5, 0.5, 0.5]], "relaxed_in": "r²SCAN", "starting_structure": "a calculated one from the Alexandria database"}, "values": {"filled_shells": {"Sc 3d": {"electrons_per_atom": 2.0, "centre_eV": -1.56, "lower_mark_eV": -3.8, "upper_mark_eV": -0.3}, "Cu 3d": {"electrons_per_atom": 9.7, "centre_eV": -3.49, "lower_mark_eV": -3.9, "upper_mark_eV": -2.9}}, "states_at_the_fermi_level_per_eV_per_atom": 0.6, "mean_states_per_eV_per_atom_in_ranges_from_the_fermi_level": {"−1.5 to 0 eV": 0.67, "−0.3 to 0 eV": 0.56, "0 to 0.3 eV": 0.82, "0 to 1.5 eV": 1.17}, "shares_at_the_fermi_level_percent": {"Sc 3d": 70, "Cu 3d": 5, "the rest": 26}, "states_at_the_fermi_level_per_eV_per_atom_of_its_element": {"Sc 3d": 0.84, "Cu 3d": 0.12}}, "ground_state": {"method": "r²SCAN", "program": "our DFT code", "energy_above_hull_meV_per_atom": 7, "magnetic_order": "none"}, "notes_on_the_results": {"notes": ["Within 1.5 eV of the Fermi level the density of states, per eV and atom and averaged over about 0.1 eV, is highest (1.49) at +0.35 eV. Within 1.5 eV of the Fermi level it is lowest (0.51) at the lower end of that range."]}, "run_times": {"this_property": ["Our DFT code, r²SCAN single point with density of states (4 atoms, 605 k-points, 3,600-point k-mesh for the density of states): 17 s on 4 vCPUs (AMD EPYC)."]}}